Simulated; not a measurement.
{"formula": "Cd3SeF4", "space_group": "Cc", "property": "relaxed structure and formation energy", "method": {"name": "r²SCAN", "program": "dft", "known_error": "On oxides and halides in our tests, it missed measured formation enthalpies by 0.07 eV per atom and volumes by 1% on average. Its competing phases and elements may have used any of our builds. Put on one zero, their energies agreed within 0.13 meV per atom in nine of ten, but about one magnetic run in fifty ended in another state."}, "notes": ["A learned potential took the relaxation's first steps, and DFT finished it. No distortion of lower symmetry was looked for, except any that an order of spins or orbitals brings, so the crystal may be unstable against one.", "The hull is built from a list of measured and predicted phases of these elements, in the same method. Most of those were relaxed by a learned potential and then loosely by DFT, which in a few left the potential's cell as it was.", "A label such as Cd1 counts that element's sites, in the structure's order.", "The formation energy is relative to hcp Cd, trigonal Se and F₂ molecules.", "Our list of phases has no other structure of this formula, so none was compared.", "The gap of a halide in r²SCAN is typically 25 to 35% too narrow, by our tests."], "values": {"formation_energy_eV_per_atom": -2.007, "energy_above_hull_meV_per_atom": 56, "cohesive_energy_eV_per_atom": 3.16, "band_gap_eV": 2.12, "gap_is_direct": false, "least_direct_gap_eV": 2.18, "density_g_per_cm3": 5.77, "volume_Å3_per_atom": 17.7, "magnetic_order": "none", "dimensions_of_bonding": 3, "is_polar": true, "nearest_neighbours_Å": {"Cd–F": 2.21, "Cd–Se": 2.61}, "neighbours": {"Cd1 and Cd2": "5 F at 2.21 to 2.44 Å and 1 Se at 2.64 Å [CdF₅Se octahedron, uneven bonds, angles 73 to 107°]", "Cd3": "3 F (1 at 2.26, 1 at 2.29 and 1 at 2.50 Å) and 2 Se at 2.61 and 2.62 Å", "Se": "4 Cd (1 at 2.61, 1 at 2.62 and 2 at 2.64 Å)", "F1, F3 and F4": "3 Cd at 2.21 to 2.31 Å", "F2": "4 Cd at 2.28 to 2.50 Å"}, "shortest_distances_of_other_pairs_Å": {"Cd–Cd": 3.49}, "lowest_mixture_of_other_formulas": [{"formula": "CdF2", "space_group": "Fm-3m", "share_of_atoms": 0.75, "formation_energy_eV_per_atom": -2.495, "structure_is_from": "the Materials Project"}, {"formula": "CdSe", "space_group": "P6_3mc", "share_of_atoms": 0.25, "formation_energy_eV_per_atom": -0.765, "structure_is_from": "the Materials Project"}], "energy_above_that_mixture_meV_per_atom": 56}, "structure": {"cell": {"a": 13.137, "b": 5.58, "c": 8.118, "beta": 107.92}, "sites": [["Cd", "4a", 0, 0.0031, 0], ["Cd", "4a", 0.122, 0.4903, 0.255], ["Cd", "4a", 0.2936, 0.0428, 0.0971], ["Se", "4a", 0.3118, 0.2873, 0.3791], ["F", "4a", 0.0178, 0.1795, 0.2646], ["F", "4a", 0.1265, 0.285, 0.992], ["F", "4a", 0.1587, 0.1735, 0.6396], ["F", "4a", 0.4634, 0.1578, 0.1108]], "relaxed_in": "r²SCAN", "before_relaxation": {"source": "a calculated one from the Alexandria database", "space_group": "Cc", "cell": {"a": 13.263, "b": 5.715, "c": 8.286, "beta": 108.44}, "sites": [["Cd", "4a", 0, 0.0036, 0], ["Cd", "4a", 0.1236, 0.4899, 0.2592], ["Cd", "4a", 0.2972, 0.0335, 0.1051], ["Se", "4a", 0.3122, 0.2811, 0.3801], ["F", "4a", 0.0152, 0.1834, 0.2643], ["F", "4a", 0.1274, 0.2846, 0.9944], ["F", "4a", 0.1597, 0.1773, 0.6415], ["F", "4a", 0.4636, 0.1614, 0.1115]]}}, "notes_on_the_results": {"notes": ["Through its 1 Se and 5 F, Cd1 shares edges with 3 Cd, and corners with 8 Cd (Cd–F/Se–Cd 109 to 128°). Through its 1 Se and 5 F, Cd2 shares edges with 3 Cd, and corners with 9 Cd (Cd–F/Se–Cd 107 to 143°). Through its 2 Se and 3 F, Cd3 shares edges with 2 Cd, and corners with 9 Cd (Cd–F/Se–Cd 103 to 143°).", "No moments survive from a start with parallel spins.", "The band gap is indirect, from a point near k = (1, 0, −0.17) to Γ. The least direct gap lies at Γ. Here k is in the reciprocal axes of the conventional cell."]}, "run_times": {"relaxation_and_ground_state": ["The learned potential PET-MAD, first guess at the structure, which DFT may not use (16 atoms): 15 s on 4 vCPUs (AMD EPYC).", "r²SCAN single point (16 atoms, 36 k-points, spin-polarised): 46 s on 4 vCPUs (Intel Xeon).", "r²SCAN single point (16 atoms, 162 k-points): 20 s on 16 vCPUs (Intel Xeon).", "r²SCAN relaxation (16 atoms, 36 k-points, 4 steps): 11 s on 16 vCPUs (Intel Xeon).", "r²SCAN single point with band energies (16 atoms, 36 k-points, bands at 87 k-points): 31 s on 16 vCPUs (Intel Xeon).", "r²SCAN single point with band energies (16 atoms, 36 k-points, bands at 20 k-points): 35 s on 4 vCPUs (Intel Xeon).", "Together these used 23 vCPU-minutes."]}}